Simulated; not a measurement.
{"formula": "CsGeBr3", "space_group": "R3m", "property": "infrared spectrum", "method": {"name": "r²SCAN+rVV10, from the harmonic vibrations at Γ and the Born charges, with the response to a field in r²SCAN", "program": "dft", "known_error": "In our tests of r²SCAN on 200 measured infrared and Raman lines of 41 crystals, half of the frequencies were within 1.6% and nine in ten within 7%, soft ones worst, but no intensity was compared with a measurement."}, "notes": ["By symmetry, the optical modes are 3A1 + 4E, seen in both Raman and infrared spectra; and A2, seen in neither.", "Only a few kinds of bond are examined in naming a mode's motion, so it may also stretch others.", "The lines are at their harmonic, transverse frequencies. Stability away from Γ wasn't calculated. Intensities are areas, averaged over directions and for a mole of the formula as it's written. A relative one has the largest as 100, and is null where symmetry forbids the line. Brackets give the direction of the field that is absorbed. Only the main shares of the kinetic energy are given.", "The remaining notes are on the crystal's structure and ground state.", "The gap of a halide in r²SCAN+rVV10 is typically 25 to 35% too narrow, by our tests."], "values": {"infrared_active_lines": 7, "strongest_line_cm-1": 131, "its_intensity_km_per_mol": 781, "total_intensity_km_per_mol": 1151, "highest_polar_longitudinal_frequency_cm-1": 210, "lines": [{"frequency_cm-1": 38, "symmetry": "A1 (∥ c)", "relative_intensity": 2, "raman_active": true, "kinetic_energy": "Cs 70%, Br 22%"}, {"frequency_cm-1": 44, "symmetry": "E (⊥ c)", "relative_intensity": 5, "raman_active": true, "kinetic_energy": "Cs 69%, Br 22%"}, {"frequency_cm-1": 51, "symmetry": "A2", "relative_intensity": null, "raman_active": false, "kinetic_energy": "Br 100%"}, {"frequency_cm-1": 56, "symmetry": "E (⊥ c)", "relative_intensity": 0, "raman_active": true, "kinetic_energy": "Br 97%"}, {"frequency_cm-1": 77, "symmetry": "E (⊥ c)", "relative_intensity": 0, "raman_active": true, "kinetic_energy": "Br 84%"}, {"frequency_cm-1": 90, "symmetry": "A1 (∥ c)", "relative_intensity": 0, "raman_active": true, "kinetic_energy": "Br 80%, Ge 20%"}, {"frequency_cm-1": 131, "symmetry": "E (⊥ c)", "relative_intensity": 100, "raman_active": true, "kinetic_energy": "Ge 56%, Br 43%", "motion": "stretches Ge–Br"}, {"frequency_cm-1": 160, "symmetry": "A1 (∥ c)", "relative_intensity": 39, "raman_active": true, "kinetic_energy": "Ge 56%, Br 44%", "motion": "stretches Ge–Br"}]}, "structure": {"cell": {"a": 7.827, "c": 9.849}, "sites": [["Cs", "3a", 0, 0, 0], ["Ge", "3a", 0, 0, 0.4767], ["Br", "9b", 0.1606, 0.8394, 0.3423]], "relaxed_in": "r²SCAN+rVV10", "starting_structure": "a calculated one from the Materials Project"}, "ground_state": {"method": "r²SCAN+rVV10", "program": "dft", "energy_above_hull_meV_per_atom": 0, "magnetic_order": "none"}, "notes_on_the_results": {"notes": ["The Born charges, as means over directions and each element's atoms, are 1.32 for Cs, 3.72 for Ge and −1.68 for Br. A line's dipole needn't follow from the mean Born charges, since their principal values run from −3.78 to −0.62 for Br."]}, "run_times": {"this_property": ["r²SCAN+rVV10 finite-difference Γ-point phonons with their ground state (5 atoms, 128 k-points): 23 s on 16 vCPUs (AMD EPYC).", "r²SCAN DFPT permittivity and Born charges with their ground state (5 atoms, 128 k-points, 686-point k-mesh for the density and further k-points of its own for the field's response): 62 s on 4 vCPUs (AMD EPYC).", "Together these used 10 vCPU-minutes."]}}